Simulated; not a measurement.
{"formula": "C7H7NO5", "space_group": "P2_1/c", "property": "refractive index and optical absorption", "method": {"name": "r²SCAN+rVV10 by independent particles, moved to HSE06's gap, without excitons, local fields, phonons or spin–orbit coupling", "program": "dft", "known_error": "In our tests on three crystals of molecules or rare-gas atoms the refractive index was 6 to 9% too high, partly because their relaxed cells are denser than the measured ones."}, "notes": ["Local fields, which are strong in a molecule or a molecular ion, would lower the index most along its bonds, and can halve the birefringence, though they hardly changed a carbonate's.", "The onsets rest on HSE06's gap, which is too narrow in such crystals, and leave out excitons, which lower a real edge and so take back much of that error, or reverse it. In our two tests, that gap lay 0.3 and 0.4 eV above the measured edge of absorption.", "The remaining notes are on the crystal's structure and ground state.", "In a crystal of molecules, the gap in r²SCAN+rVV10 was typically 35 to 45% narrower than by G₀W₀ in our tests."], "values": {"refractive_index_at_long_wavelengths": 1.66, "electronic_permittivity": 2.75, "refractive_index_at_589_nm": 1.68, "refractive_index_at_589_nm_by_polarisation": {"at 17° from a": 1.62, "along b": 1.67, "at 18° from c": 1.76}, "birefringence_at_long_wavelengths": 0.133, "birefringence_at_589_nm": 0.136, "abbe_number": 36, "onset_of_direct_absorption_at_1_per_μm_eV": 4.89, "onset_above_band_gap_eV": 0.11, "onset_of_direct_absorption_at_10_per_μm_eV": 4.99, "direct_absorption_at_589_nm_per_μm": 0, "efficiency_of_an_ideal_solar_cell_0.5_μm_thick_by_direct_absorption_percent": 0.0}, "structure": {"cell": {"a": 8.248, "b": 4.957, "c": 17.814, "beta": 90.97}, "sites": [["C", "4e", 0.1017, 0.2102, 0.1756], ["C", "4e", 0.1826, 0.6308, 0.0627], ["C", "4e", 0.2041, 0.1534, 0.2953], ["C", "4e", 0.226, -0.0024, 0.5005], ["C", "4e", 0.2643, 0.6059, 0.1376], ["C", "4e", 0.3034, 0.1246, 0.7586], ["C", "4e", 0.3496, 0.2106, 0.5009], ["H", "4e", 0.0902, 0.7869, 0.0597], ["H", "4e", 0.1272, 0.2318, 0.3393], ["H", "4e", 0.166, 0.5505, 0.9477], ["H", "4e", 0.2782, -0.012, 0.3166], ["H", "4e", 0.3001, 0.5624, 0.2906], ["H", "4e", 0.4293, 0.1815, 0.7502], ["H", "4e", 0.4373, 0.0029, 0.9415], ["O", "4e", 0.0121, 0.1797, 0.1219], ["O", "4e", 0.0985, 0.0498, 0.236], ["O", "4e", 0.3511, 0.1479, 0.9387], ["O", "4e", 0.3647, 0.7268, 0.6573], ["O", "4e", 0.4415, 0.2488, 0.0552], ["N", "4e", 0.2192, 0.0935, 0.6866]], "relaxed_in": "r²SCAN+rVV10", "starting_structure": "a measured one from the Crystallography Open Database"}, "ground_state": {"method": "r²SCAN+rVV10", "program": "dft", "energy_above_hull_meV_per_atom": 228, "magnetic_order": "none"}, "notes_on_the_results": {"notes": ["Every transition is moved up by 1.18 eV, which makes the least direct gap 4.89 eV, as in HSE06. The band gap in HSE06 is 4.78 eV, and without phonons nothing is absorbed between the two.", "The transition across r²SCAN+rVV10's least direct gap, at Γ, is weak: its Kane energy 2|p|²/m is 0.22 eV, as a mean over polarisations. Several states lie at each end, and the Kane energy is summed over those at one end. The first transition at that point whose mean Kane energy is 1 eV or more lies 1.80 eV higher.", "Some polarisation reaches 1 per μm at 4.89 eV, and at 5.22 eV all of them do, a spread of 0.33 eV. The first polarisation lies along b and the last at 23° from a, 90° apart.", "Up to 12 eV, the mean ε₂, smoothed by 0.1 eV, has peaks of 2.1 at 5.5 eV, 4.2 at 6.7 eV and 2.1 at 9.1 eV.", "The remaining notes are on the crystal's structure and ground state.", "Its volume ends 5% smaller than in the measured structure from which it began. The calculation leaves out thermal and zero-point expansion."]}, "run_times": {"this_property": ["HSE06 single point with band energies (80 atoms, 8 k-points, bands at 4 k-points): 32 s on 32 vCPUs (Intel Xeon).", "r²SCAN+rVV10 single point with independent-particle optics (80 atoms, 24 k-points, 323 bands, k·p interpolation between the k-points): 72 s on 16 vCPUs (Intel Xeon).", "r²SCAN+rVV10 single point with independent-particle optics (80 atoms, 24 k-points, 1 k-point for the optics, 117 empty bands): 63 s on 16 vCPUs (Intel Xeon).", "Together these used 53 vCPU-minutes."]}}